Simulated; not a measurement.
{"formula": "CsHS2O6F2", "space_group": "C2/c", "property": "Seebeck coefficient against doping and temperature", "of": {"carriers": "holes"}, "method": {"name": "Boltzmann equation at a constant relaxation time, on r²SCAN's bands with spin–orbit coupling", "program": "The DFT code and BoltzTraP2 26.3.1", "known_error": "In our only tests with gaps over 1 eV in r²SCAN, on three oxides and TiCoSb, whose gaps reach 2.2 eV, it fell short of all 14 measured coefficients, typically by a third."}, "notes": ["BoltzTraP2 interpolated the bands from 107 k-points that symmetry leaves distinct, and misses further points near the edges by about 1 meV.", "Each mass is that of one parabolic band with as many holes and the same conductivity or Seebeck coefficient.", "The values without an axis are for grains of all orientations side by side. In so low a symmetry the axes are the conductivity's principal ones, which are found anew at each doping and temperature.", "While one sign of carrier conducts, the coefficient depends on how the relaxation time changes with energy, and not on its length. The second set of values has scattering in proportion to the density of states, which in doped crystals missed measurements by more, nearly always falling short, and sometimes had the wrong sign.", "The highest power factor is sought among the dopings of 10¹⁷ to 10²¹ per cm³ that give the coefficient the carriers' own sign, and leave the Fermi level within 0.5 eV of the gap.", "Doping only moves the Fermi level in the static crystal's bands, which is crude at 10²¹ per cm³. Phonon drag and polarons are left out, and whether the crystal can be so doped or so heated isn't calculated.", "The remaining notes are on the crystal's structure and ground state.", "The gap in r²SCAN is typically 20 to 30% too narrow, by our tests."], "caution": "Some of these results are doubtful; see the notes after them.", "values": {"net_doping_per_cm3": [1e+18, 1e+19, 1e+20, 1e+21], "seebeck_coefficient_microvolt_per_K": {"300 K": [751, 553, 354, 152], "600 K": [780, 582, 382, 178], "900 K": [792, 593, 394, 190]}, "seebeck_coefficient_with_scattering_by_density_of_states_microvolt_per_K": {"300 K": [728, 530, 332, 133], "600 K": [772, 574, 375, 173], "900 K": [790, 592, 393, 190]}, "seebeck_coefficient_by_axis_microvolt_per_K": {"best conducting": {"300 K": [744, 546, 347, 142], "600 K": [772, 573, 374, 169], "900 K": [784, 586, 387, 182]}, "second": {"300 K": [759, 560, 362, 162], "600 K": [789, 590, 391, 187], "900 K": [799, 600, 401, 197]}, "third": {"300 K": [800, 602, 404, 211], "600 K": [818, 620, 421, 217], "900 K": [823, 625, 426, 222]}}, "conductivity_over_relaxation_time_1e18_per_ohm_m_s": {"300 K": [0.0016, 0.016, 0.16, 1.4], "600 K": [0.00083, 0.0083, 0.082, 0.72], "900 K": [0.00055, 0.0055, 0.054, 0.49]}, "conductivity_over_relaxation_time_by_axis_1e18_per_ohm_m_s": {"best conducting": {"300 K": [0.0031, 0.031, 0.31, 2.6], "600 K": [0.0015, 0.015, 0.15, 1.3], "900 K": [0.00094, 0.0094, 0.093, 0.82]}, "second": {"300 K": [0.0016, 0.016, 0.16, 1.4], "600 K": [0.00089, 0.0089, 0.088, 0.79], "900 K": [0.00061, 0.0061, 0.06, 0.55]}, "third": {"300 K": [0.00017, 0.0017, 0.017, 0.16], "600 K": [0.00012, 0.0012, 0.012, 0.12], "900 K": [9.5e-05, 0.00095, 0.0095, 0.09]}}, "fermi_level_below_the_valence_band_top_eV": {"300 K": [-0.19, -0.13, -0.07, 0.0], "600 K": [-0.42, -0.3, -0.18, -0.05], "900 K": [-0.66, -0.48, -0.3, -0.11]}, "conductivity_mass_in_electron_masses": {"300 K": [17, 17, 17, 21], "600 K": [34, 34, 34, 39], "900 K": [51, 52, 52, 58]}, "seebeck_mass_in_electron_masses": {"300 K": [7.4, 7.4, 7.3, 6.2], "600 K": [4.6, 4.6, 4.5, 4.0], "900 K": [3.4, 3.4, 3.3, 2.9]}, "highest_power_factor_over_relaxation_time_1e10_W_per_m_K2_s": {"300 K": 3.5, "600 K": 2.4, "900 K": 1.8}, "doping_at_that_power_factor_per_cm3": {"300 K": 6e+20, "600 K": 8e+20, "900 K": 9e+20}, "seebeck_coefficient_at_that_power_factor_microvolt_per_K": {"300 K": 200, "600 K": 203, "900 K": 204}, "gap_of_these_bands_eV": 6.64}, "structure": {"cell": {"a": 13.642, "b": 7.655, "c": 9.483, "beta": 129.38}, "sites": [["Cs", "4e", 0, 0.1156, 0.25], ["H", "4c", 0.25, 0.25, 0], ["S", "8f", 0.1711, 0.3474, 0.7179], ["O", "8f", 0.0768, 0.2142, 0.6455], ["O", "8f", 0.2193, 0.3853, 0.6245], ["O", "8f", 0.2263, 0.1641, 0.0811], ["F", "8f", 0.1015, 0.4784, 0.2015]], "relaxed_in": "r²SCAN", "starting_structure": "a calculated one from the Materials Project"}, "ground_state": {"method": "r²SCAN", "program": "dft", "energy_above_hull_meV_per_atom": 0, "magnetic_order": "none"}, "notes_on_the_results": {"notes": ["The holes are so heavy that they may hop rather than move in bands, which the calculation assumes.", "The bands have a gap of 6.64 eV, against a gap of 6.64 eV without spin–orbit coupling.", "Within 0.3 eV of their top, the valence bands have maxima at the zone-boundary point k = (1, 0, 0) (one valley) and at a point near k = (0.4, 0, −0.07) (one valley, 0.06 eV lower). Here k is in the reciprocal axes of the conventional cell. Valleys with a barrier of under 15 meV between them count as one."]}, "run_times": {"this_property": ["r²SCAN+SOC single point with band energies, 3 runs (24 atoms, 3×3×3 k-mesh): from 24 s (bands at 26 k-points) to 56 s (bands at 84 k-points) on 16 vCPUs (AMD EPYC), summing to 1.8 min.", "BoltzTraP2, band interpolation and Boltzmann transport (24 atoms, 14 bands, 107 irreducible k-points): 6 s on 4 vCPUs (Intel Xeon).", "BoltzTraP2, band interpolation and search for valleys (24 atoms, 14 bands, 107 irreducible k-points): 2 s on 4 vCPUs (Intel Xeon).", "Together these used 29 vCPU-minutes."]}}